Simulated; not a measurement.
{"formula": "Cu2HgSnSe3S", "space_group": "Cm", "property": "point defect", "of": {"defect": "La on Hg's site"}, "method": {"name": "HSE06 supercell at one k-point, with the atoms held where r²SCAN left them after a search in PBEsol, and corrected for its size", "program": "VASP 6.6.1, with our DFT code for the band gap and the permittivities, and pydefect 0.10.1 for the correction", "known_error": "Twenty donors' levels were 0.13 eV from measured ones on average, but the eight deeper than 0.1 eV were 0.3 off and the worst 1.2; those tests had no host whose gap r²SCAN closes."}, "notes": ["Charges from +1 to −1 were calculated, in a supercell of 48 atoms whose images lie 10.8 Å apart. There, at one mean-value k-point, away from Γ, VASP relaxed twelve defect structures with PBEsol, and then, with r²SCAN, the best at each charge that the defect held. A relaxation stops, often at its first step in the second functional, once it is predicted to gain under 4 meV more in the first or 8 meV in the second, and that gain is counted. One that runs out of steps may have up to 50 meV left. The size correction (after Kumagai and Oba) uses a static permittivity of 16.1 to 18.6 by axis, from our DFT code's perturbation theory with r²SCAN. That functional gives this crystal next to no gap, so the permittivity is a rough one, from a coarse k-mesh that avoids the points of high symmetry.", "VASP then ran HSE06 on two of the defect's structures and on the perfect cell, with the atoms held. Those are the states that were stable in r²SCAN or might become so, with any other spin that lay lowest in PBEsol but that neither of the two could hold, and the hybrid hasn't tested any other charge. The valence-band top is the perfect cell's highest level, moved by r²SCAN's step from its k-point to the true top, and the gap of 0.4 eV is HSE06's by our DFT code. Spin–orbit coupling is left out, and may narrow that gap by up to a few tenths of an eV.", "Where La has a partly filled d or f shell, its levels are less sure, since its structures and spins come from semilocal functionals, and a hybrid too can misplace such a shell.", "A shallow level's depth isn't the hybrid's own, since the model takes its mass and permittivity from the study in r²SCAN.", "The remaining notes are on the crystal's structure and ground state.", "r²SCAN puts Cu's and Ag's filled d levels too high, so such a compound's gap is typically 0.6 to 1.1 eV too narrow, and can close."], "caution": "Some of these results are doubtful; see the notes after them.", "structure": {"cell": {"a": 8.185, "b": 8.199, "c": 6.979, "beta": 125.59}, "sites": [["Cu", "4b", 0, 0.2354, 0], ["Hg", "2a", 0.4898, 0, 0.4815], ["Sn", "2a", 0.9987, 0, 0.4839], ["Se", "2a", 0.611, 0, 0.1987], ["Se", "4b", 0.1371, 0.2431, 0.7715], ["S", "2a", 0.0982, 0, 0.2107]], "relaxed_in": "r²SCAN", "starting_structure": "a calculated one from the Open Quantum Materials Database"}, "values": {"host_band_gap_eV": 0.41, "stable_charges": [1, 0], "transition_levels": [{"charges": "+1/0", "above_valence_band_eV": 0.41, "below_conduction_band_eV": 0.0, "kind": "shallow donor"}]}, "ground_state": {"method": "r²SCAN", "program": "our DFT code", "energy_above_hull_meV_per_atom": 11, "magnetic_order": "none"}, "notes_on_the_results": {"notes": ["As the Fermi level rises through the gap, the defect's charge goes from +1 to 0. (+1/0) is shallow: no deeper state of its electron was found, and a hydrogen-like model with a calculated band mass of 0.12 free-electron masses binds it by under 0.01 eV. No negative state was found to be stable in the gap.", "Counting from the valence-band top, the study from r²SCAN's energies, in the same gap, has (+1/0) shallow, under 0.01 eV from the conduction-band bottom by a hydrogen-like model.", "At a charge of +1, it has 1 S at 2.73 Å and 3 Se at 2.85 to 2.95 Å, where Hg had 1 S at 2.61 Å and 3 Se at 2.67 Å, and lies 0.6 Å off the site.", "In HSE06 some of the charge is in a band at a charge of 0, so that state is left out.", "These further numbers aren't settled. A state at a charge of 0 isn't counted, since some of the charge is in a band. If it is counted, then by HSE06's own states, at +1 and 0, (+1/0) lies 0.94 eV inside the conduction band. The energy of so spread an electron depends on the cell. At its one k-point, the perfect crystal's lowest empty level lies 1.15 eV above the conduction-band bottom, and the electron gains up to 0.11 eV by exchange with itself.", "With so narrow a gap in r²SCAN the bands are far from parabolic, so the band mass is rough, and so is a shallow level's depth. Only the nearest neighbours are listed, so longer bonds may be left out.", "In r²SCAN the crystal's bands meet or nearly do, so its step to the valence-band top is rough."]}, "run_times": {"this_property": ["Our DFT code, r²SCAN single point (8 atoms, 60 k-points): 9 s on 4 vCPUs (Intel Xeon 6975P-C).", "Our DFT code, HSE06 single point with band energies, 2 runs (8 atoms, 75 k-points): 86 s (bands at 5 k-points) and 2.2 min (bands at 3 k-points) on 16 vCPUs (AMD EPYC).", "Our DFT code, HSE06 single point (8 atoms, 75 k-points): 80 s on 16 vCPUs (AMD EPYC).", "Our DFT code, r²SCAN single point with band energies (8 atoms, 100 k-points, bands at 4 k-points): 17 s on 4 vCPUs (Intel Xeon 6975P-C).", "Our DFT code, r²SCAN DFPT permittivity and Born charges with their ground state (8 atoms, 45 k-points): 6.6 min on 4 vCPUs (AMD EPYC 9R45).", "Our DFT code, r²SCAN DFPT Γ-point phonons with their ground state (8 atoms, 45 k-points): 35 min on 4 vCPUs (AMD EPYC 9R45).", "pydefect, finite-size charge corrections, 12 runs: 2 to 3 s each on 4 vCPUs, summing to 33 s.", "Its runs, timed or not, include those on the perfect crystal, and the semilocal search for the defect's structures."]}}